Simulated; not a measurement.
{"formula": "YB3O6", "space_group": "Ibam", "property": "surface energy and band edges", "of": {"face": "(1 0 0)", "termination": "2 O, with B at 0.20 Å beneath it as cut"}, "method": {"name": "r²SCAN on a slab, with HSE06 for the band edges that are marked so", "program": "dft", "known_error": "In our tests on ten faces, ionisation energies were on average 0.4 eV off in HSE06 and 0.8 in r²SCAN, and up to 1.1 and 1.7 too low (MgO), and seven faces' affinities 0.3 and 0.4 eV off on average, and up to 0.9 and 1.2; the surface energy is untested."}, "notes": ["The band edges are the crystal's own, and leave out the face's states in the gap.", "The cut breaks 12.4 Y–O (2.39 Å) bonds per nm², for the two new faces together.", "The slab is bare and stoichiometric. A learned potential (PET-OMat) chose its cut and starting positions, from which r²SCAN relaxed it, with its middle held. A reconstruction may have been missed.", "The remaining notes are on the crystal's structure and ground state.", "The gap in r²SCAN is typically 20 to 30% too narrow, by our tests."], "values": {"surface_energy_J_per_m2": 0.71, "ionisation_energy_eV": 6.97, "electron_affinity_eV": 1.33, "ionisation_energy_hse06_eV": 7.87, "electron_affinity_hse06_eV": 0.94, "gap_at_face_eV": 4.97, "filled_surface_states_above_valence_top_eV": 0.42, "empty_surface_states_below_conduction_bottom_eV": 0.25, "tensile_surface_stress_averaged_over_directions_N_per_m": 3.8, "outer_atoms_move_out_from_slab_middle_A": {"O": {"least": -0.24, "greatest": -0.06}}}, "structure": {"cell": {"a": 6.063, "b": 8.327, "c": 7.759}, "sites": [["Y", "4a", 0, 0, 0.25], ["B", "4b", 0.5, 0, 0.25], ["B", "8j", 0.1199, 0.3142, 0], ["O", "8j", 0.0664, 0.1588, 0], ["O", "16k", 0.1529, 0.3997, 0.1519]], "relaxed_in": "r²SCAN", "starting_structure": "a calculated one from the Alexandria database", "slab": {"atoms": 120, "thickness_A": 18.2, "surface_cell": {"a": 7.76, "b": 8.33, "gamma": 90.0}}}, "ground_state": {"method": "r²SCAN", "program": "dft", "energy_above_hull_meV_per_atom": 0, "magnetic_order": "none"}, "run_times": {"this_property": ["The learned potential PET-OMat, first guess at the structure, which DFT may not use (20 atoms): 11 s on 4 vCPUs (AMD EPYC).", "The learned potential PET-OMat, screening and relaxations of candidate slabs, 3 runs (at most 128 atoms): from 4.7 min (1 face) to 22 min (12 faces) on 16 vCPUs (AMD EPYC), summing to 32 min.", "r²SCAN relaxation in a fixed cell, 6 runs (cell with vacuum): from 15 s (40 atoms, 9 k-points, 7 steps) to 42 s (120 atoms, 6 k-points, 6 steps) on 16 vCPUs (AMD EPYC), summing to 2.5 min.", "r²SCAN single point, 7 runs (cell with vacuum): from 11 s (60 atoms, 12 k-points) to 25 s (60 atoms, 16 k-points) on 16 vCPUs (AMD EPYC), summing to 2.0 min.", "r²SCAN single point, 5 runs: from 13 s (20 atoms, 72 k-points) to 23 s (60 atoms, 4 k-points, cell with vacuum) on 4 vCPUs (AMD EPYC), summing to 89 s.", "r²SCAN single point with band energies, 3 runs (cell with vacuum): from 35 s (60 atoms, 16 k-points, bands at 20 k-points) to 44 s (120 atoms, 9 k-points, bands at 16 k-points) on 16 vCPUs (AMD EPYC), summing to 1.9 min.", "r²SCAN single point with band energies, 2 runs (20 atoms, bands at 1 k-point): 6 s (3×3×3 k-mesh) and 6 s (45 k-points) on 4 vCPUs (AMD EPYC).", "HSE06 single point with band energies (20 atoms, 3×3×3 k-mesh, bands at 1 k-point): 13 s on 16 vCPUs (AMD EPYC).", "HSE06 single point, 3 runs (4 k-points, cell with vacuum): from 27 s (40 atoms) to 65 s (80 atoms) on 16 vCPUs (AMD EPYC), summing to 2.1 min.", "Together these used 11 vCPU-hours.", "These runs were for 3 cuts of its faces together."]}}